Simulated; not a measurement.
{"material": "A free film of α (corundum, R-3c) Al2O3 with (10-10) faces, 6 layers of cations thick, at its crystal's own lattice, bare", "series": ["A free film of α (corundum, R-3c) Al2O3 with (10-10) faces, at its crystal's own lattice, bare. What changes is the thickness.", "A free film of a compound in the phase α (corundum, R-3c) with (10-10) faces, 6 layers of cations thick, at its crystal's own lattice, bare. What changes is the compound."], "method": "Plane-wave PAW DFT in VASP 6.6.1, with static nuclei and a 600 eV cutoff, on a neutral periodic film of Al24O36 with 14 Å of vacuum and a dipole correction. It was cut from the crystal's r²SCAN+rVV10 structure (indexed on a cell of 4.750, 4.750 and 12.963 Å at 90.0°, 90.0° and 120.0°), with a face of 4.750 × 12.963 Å at 90.0°. Energies are on a 2×1 k-mesh that is shifted off Γ. Levels are on a 4×2 one with Γ, which can miss a band's edge, and so are HSE06's energies, as differences from r²SCAN+rVV10's. One-shot HSE06 is HSE06's energy and levels on r²SCAN+rVV10's orbitals, without self-consistency. There is no vibrational energy, substrate or electrode. The learned potential PET-MAD, with an electrostatic term of ours, relaxed 911 arrangements of a face on 3 cuts of the crystal, with the inside held, and then 95 whole films. It also relaxed 9 starts made from the forms that like films take at another thickness or strain, in a smaller cell or in a like compound. With steps from PET-MAD, r²SCAN+rVV10 relaxed 5 structures, and this is the lowest that keeps the phase. The others ended +0.04, -0.17, +0.19 and -1.85 eV from it. No larger cell was searched, and no other phase unless this film or a like one fell into it. Every atom was free, with no symmetry. The other functionals' values are single points on that structure and on its crystal's. By our own marks, a film keeps its phase if at most a twentieth of its middle layers' bonds break, as few are new, and as vectors they lie within 0.35 Å of the crystal's on average. A bond that moves by over 1.2 Å counts as broken.", "known_errors": ["r²SCAN+rVV10's bare surface energies, as means over Wulff shapes, against 17 measured on oxides, nearly all by calorimetry on powders: 28% off on average (our mark is 25%), and 7 are too large in size; the changes between them are 79% off (mark 50%), and 37 of 49 go the right way. This missed our marks. The measurements disagree too: monoclinic ZrO2 has 3.45 J/m² by its heat of solution (Radha et al., 2009), and 1.93 by that of adsorbing water (Drazin and Castro, 2015).", "r²SCAN+rVV10's shifts of the outer atoms, against 18 from diffraction on TiO2, Al2O3, MgO and ZnO: 64% off on average (our mark is 40%), and 12 are too large in size; 16 of 18 have the right sign. This missed our marks.", "The crystals' ionisation energies in HSE06, one-shot or self-consistent, against 9 from photoemission on oxides and GaN: 7% off on average (our mark is 10%), and 3 are too large in size; the changes between them are 71% off (mark 50%), and 24 of 27 go the right way. This missed our marks.", "A search with twice the effort, from another seed, found a lower form, by over 0.02 J/m², in 0 of 40 bare films that keep their phase. The largest gain was 0.00 J/m², or 0% of their mean surface energy.", "The records give the forms so found, but a film with no such start may have missed as much.", "In PBEsol, Quantum ESPRESSO's energies for each area differ from VASP's by 1.1% on average, in 82 of our bare films.", "On average over the 27 of our bare Al2O3 films that had both, one-shot HSE06 differs from self-consistent HSE06 by 0.2% in the energy for each area, +0.06 eV (+0.8%) in the ionisation energy and -0.01 eV (-0.2%) in the gap."], "doubts": ["Some of these results are doubtful; see the notes after them."], "thickness_at_the_crystal's_density_nm": 0.82, "r²SCAN+rVV10_phase": "Of the 96 bonds that its middle has as cut, it has broken 2, and it has made 0 new. As vectors they lie 0.26 Å from the crystal's. The coordination there is 5.4. So it keeps its phase. It is only metastable, as another film that was found lies 1.85 eV a cell (77 meV per cation) lower in r²SCAN+rVV10, at the same lattice. Of the 88 bonds that that one's middle has as cut, it has broken 38, and it has made 12 new. As vectors they lie 1.08 Å from the crystal's. The coordination there is 5.3. So it has left its phase, as it was cut. Of the compound's crystals that we calculated, each turned and strained to fit, the nearest to its middle is α (corundum, R-3c), with the atoms a root-mean-square 0.68 Å off. That is no close fit.", "energies": {"about": "The film's energy over that of its crystal, for the area of its two faces, so it's their mean.", "surface_energy_J_per_m2": {"r²SCAN+rVV10": 2.636, "r²SCAN": 2.388, "PBEsol": 2.29, "LDA": 2.567, "one-shot HSE06": 2.21, "spread_as_percent_of_the_main_value": 16}, "the_compound's_usual_phase": "α (corundum, R-3c)", "the_film's_energy_over_that_phase's_crystal_meV_per_cation": {"r²SCAN+rVV10": 844.0, "r²SCAN": 764.9, "PBEsol": 733.4, "LDA": 822.2, "one-shot HSE06": 707.8}}, "r²SCAN+rVV10_stress": {"about": "The film's stress beyond its crystal's, as the mean of its two faces. It's positive where a face would shrink, and x is along the cell's first axis.", "surface_stress_N_per_m": {"xx": 1.44, "yy": 1.29, "xy": 0.1}}, "levels_eV": {"the_top's_vacuum_over_the_bottom's": {"r²SCAN+rVV10": 0.0, "r²SCAN": 0.0, "PBEsol": 0.0, "LDA": 0.0}, "about_the_edges": "Against the vacuum beside each face. The film's own edges are its last filled and first empty levels, wherever in the film they lie. The crystal's edges are those of the bulk, placed by the mean potential at the middle layers' cations, so they leave out surface states and confinement.", "the_film's_own_edges": {"r²SCAN+rVV10": {"top": {"ionisation_energy": 6.89, "electron_affinity": 2.91}, "bottom": {"ionisation_energy": 6.89, "electron_affinity": 2.91}, "gap": 3.98}, "one-shot HSE06": {"top": {"ionisation_energy": 7.74, "electron_affinity": 2.75}, "bottom": {"ionisation_energy": 7.74, "electron_affinity": 2.75}, "gap": 5.0}}, "the_crystal's_edges": {"r²SCAN+rVV10": {"top": {"ionisation_energy": 8.06, "electron_affinity": 0.87}, "bottom": {"ionisation_energy": 8.06, "electron_affinity": 0.87}, "gap": 7.19}, "one-shot HSE06": {"top": {"ionisation_energy": 8.87, "electron_affinity": 0.73}, "bottom": {"ionisation_energy": 8.87, "electron_affinity": 0.73}, "gap": 8.14}}}, "r²SCAN+rVV10_structure": {"about": "Coordinations are Hoppe's effective ones, with their weighted bond lengths. An anion's charge is Bader's, with its hydrogens'. A face's anions are those down to 1.2 Å under its outer layer of cations.", "space_group_within_0.05_A": "P-1", "its_cut_leaves_two_like_faces": true, "the_crystal": {"coordination": 5.8, "bond_A": 1.899, "bader_charge_e": 2.52, "anions": ["6 O on 4 cations at 1.91 Å, -1.68 e"]}, "layers_of_cations_from_the_top": {"coordination": [3.9, 5.1, 5.4, 5.4, 5.1, 3.9], "bond_A": [1.786, 1.889, 1.883, 1.883, 1.889, 1.786], "bader_charge_e": [2.48, 2.51, 2.51, 2.51, 2.51, 2.48]}, "spacings_between_them_A": [1.113, 1.591, 1.227, 1.59, 1.113], "their_changes_from_the_crystal's_percent": [-18.9, 16.0, -10.5, 16.0, -18.8], "each_face's_anions_and_any_foreign_ones_inside": {"top": ["2 O on 2 cations at 1.74 Å, -1.63 e", "4 O on 3 cations at 1.86 Å, -1.65 e", "3 O on 4 cations at 1.93 Å, -1.69 e"], "bottom": ["2 O on 2 cations at 1.74 Å, -1.63 e", "4 O on 3 cations at 1.86 Å, -1.65 e", "3 O on 4 cations at 1.94 Å, -1.69 e"]}, "cell_A": [[4.75, 0.0, 0.0], [0.0, 12.963, 0.0], [0.0, 0.0, 22.2]], "fractional_positions": {"O": "0.9016 0.4681 0.6854; 0.3045 0.9047 0.6692; 0.2428 0.2476 0.6657; 0.8050 0.7184 0.6626; 0.6553 0.0951 0.6581; 0.3557 0.5846 0.6406; 0.8133 0.2675 0.6062; 0.1949 0.0815 0.5998; 0.8212 0.9112 0.5954; 0.1945 0.7521 0.5887; 0.1809 0.4143 0.5833; 0.8070 0.5782 0.5827; 0.6671 0.0881 0.5460; 0.2935 0.9187 0.5364; 0.3411 0.2504 0.5319; 0.7008 0.4169 0.5277; 0.6660 0.7483 0.5244; 0.3412 0.5804 0.5239; 0.1595 0.0864 0.4762; 0.8346 0.9185 0.4756; 0.7999 0.2499 0.4724; 0.1595 0.4164 0.4682; 0.2072 0.7480 0.4636; 0.8336 0.5786 0.4541; 0.6936 0.0887 0.4173; 0.3198 0.2525 0.4168; 0.3060 0.9146 0.4113; 0.6796 0.7556 0.4046; 0.3058 0.5852 0.4002; 0.6874 0.3993 0.3939; 0.1448 0.0823 0.3594; 0.8455 0.5717 0.3419; 0.6955 0.9484 0.3374; 0.2579 0.4193 0.3344; 0.1963 0.7619 0.3308; 0.5988 0.1987 0.3146", "Al": "0.9849 0.5907 0.6545; 0.0384 0.3619 0.6510; 0.9776 0.1528 0.6475; 0.0297 0.8297 0.6448; 0.4884 0.9772 0.6151; 0.4840 0.1858 0.6026; 0.5321 0.6932 0.5990; 0.4867 0.4979 0.5806; 0.9937 0.0121 0.5368; 0.9987 0.3185 0.5309; 0.0133 0.8076 0.5244; 0.9977 0.5235 0.5185; 0.5030 0.1433 0.4815; 0.4874 0.8591 0.4756; 0.5020 0.3483 0.4691; 0.5069 0.6546 0.4633; 0.0139 0.1689 0.4195; 0.9684 0.9736 0.4011; 0.0168 0.4809 0.3974; 0.0123 0.6896 0.3849; 0.4709 0.8371 0.3552; 0.5232 0.5141 0.3526; 0.4621 0.3049 0.3491; 0.5156 0.0762 0.3456"}}, "notes_on_the_results": {"doubts": ["Any faces with which it leaves its phase are passed over, so its faces needn't be those that it has at other thicknesses.", "No barrier towards the lower film was calculated, so this one may only rest on a shoulder on the way there."]}, "run_times": ["a crystal's r²SCAN+rVV10 relaxation in VASP, with steps from PET-MAD (10 atoms): 409 s on 8 vCPUs (AMD EPYC).", "a search of the faces with the learned potential PET-MAD, 4 runs (60 atoms): 291 to 737 s each on 16 vCPUs (AMD EPYC).", "a film's r²SCAN+rVV10 relaxation in VASP, with steps from PET-MAD, 5 runs (60 atoms): 461 to 728 s each on 16 vCPUs (AMD EPYC, Intel Xeon).", "relaxations with the learned potential PET-MAD, 3 runs (60 atoms): 45 to 68 s each on 8 vCPUs (AMD EPYC, Intel Xeon).", "a film's single points in VASP, in r²SCAN+rVV10, r²SCAN, PBEsol and the LDA, with Bader's charges by critic2 (60 atoms): 524 s on 16 vCPUs (AMD EPYC).", "a film's one-shot HSE06 single point in VASP, after one in r²SCAN+rVV10 (60 atoms): 689 s on 32 vCPUs (AMD EPYC).", "a crystal's single points in VASP, in r²SCAN+rVV10, r²SCAN, PBEsol and the LDA, with Bader's charges by critic2, 2 runs (10 atoms): 185 to 321 s each on 8 vCPUs (AMD EPYC).", "a crystal's one-shot HSE06 single point in VASP, after one in r²SCAN+rVV10 (10 atoms): 375 s on 16 vCPUs (AMD EPYC).", "a crystal's one-shot HSE06 single point in VASP, after one in r²SCAN+rVV10 (10 atoms): 212 s on 8 vCPUs (AMD EPYC).", "a crystal's r²SCAN+rVV10 relaxation in VASP, with steps from PET-MAD (10 atoms): 394 s on 16 vCPUs (Intel Xeon)."]}